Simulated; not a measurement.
{"property": "core-level binding energies and their shifts (XPS)", "surface": "bare monoclinic HfO₂(001)", "species": "MoF6 (molybdenum hexafluoride), after a reaction on the surface. It is split into F4Mo (bonded to the surface's Hf and O) and 2 × F (bonded to the surface's Hf). Within the adsorbate 2 Mo–F bonds opened. Within the slab 3 Hf–O bonds opened and 1 Hf–O bond formed.", "structure_from": "r²SCAN+rVV10 in our DFT code relaxed it, after a search with a learned potential. That search was for the whole adsorbate and met this product on the way, so other products may lie lower, and the barrier to it wasn't calculated. In that functional it lies at -5.73 eV from the clean slab and the free adsorbate.", "series": ["Core levels of the products of the adsorption of compounds of Mo on bare monoclinic HfO₂(001), changing the ligands", "Core levels of the products of the adsorption of the compounds MF6 on bare monoclinic HfO₂(001), changing the central atom M", "Core levels of the products of the adsorption of MoF6 on monoclinic HfO₂(001), changing how the surface is ended"], "slab": "The slab was cut from the bulk crystal, with 4 trilayers, of which the lowest is held. Its back is bare and relaxed. Here its cell has 64 O, 32 Hf, Mo and 6 F in all, on 1.06 nm², which makes 0.95 of the added species per nm². The clean face is metastable, as a rearranged form of a slab of 96 atoms lies about 0.4 eV lower in r²SCAN+rVV10.", "definition": "A binding energy is the energy that takes one electron out of that atom's core shell, with the other electrons relaxed and the nuclei held, as in the main line of an X-ray photoelectron spectrum (XPS). It counts from the clean face's vacuum level, with the substrate's own lines held where they are on the clean face, as spectra are aligned in practice. A measured spectrum counts from the sample's Fermi level, and so lies several eV lower, so it's the distances between the lines here, the substrate's included, that compare with one. A shift is this line less the other, so that a positive one is a higher binding energy. Its initial-state part is the change in the depth of the shell's Kohn–Sham level without a hole, and its final-state part is the rest, which is negative where the hole is better screened. Satellites, multiplets and vibrations are left out.", "method": "Plane-wave PAW DFT in VASP 6.6.1, in r²SCAN, HSE06 and PBEsol, all on that one structure, with a cutoff of 450 eV, real-space projectors, Gaussian smearing of 0.05 eV, the Γ point, and the Coulomb kernel cut off across the vacuum. The PAW files are O, Hf_sv_GW, Mo_sv and F. Each energy is the difference of two self-consistent total energies, with and without the hole (ΔSCF). The hole is spherical and has no spin, and the rest of the core is frozen. The runs have no spin. The electron leaves the slab. Our own classical correction turns the thin slab, with a hole in every cell, into a thick solid with one hole. It treats the hole as a charge in a layered dielectric (after Komsa and Pasquarello, Phys. Rev. Lett. 110, 095505, 2013), whose permittivity is the slab's own answer to a field in r²SCAN. With a hole the bands' fillings are held, with few or no empty bands, so VASP's warnings of too few bands and of their order are expected. The energy is minimised until a step gains under 3 meV, or for at most 16 steps (twice, if those still gain over 30), in PBEsol from the ground state's orbitals, and then in each other functional from the last one's. That aims at the state which grows out of the ground state, though where the hole pulls an empty level down, electrons can drift into it. Charges are Bader's, from critic2, and count the hole's own. They're only a rough guide to a shift, since a hole makes its atom's basin swell, and the border between two atoms of one element moves easily. So a species' gain of Bader electrons overstates what the hole draws from the slab, most of all where its atom is bonded to the surface. A bond here is a distance within about 0.4 Å of the sum of two covalent radii.", "scale": "", "known_errors": "Our lab check was on OH, water and small molecules on oxides, half of them on TiO₂. r²SCAN missed 14 measured shifts between two lines of one element in one sample by 0.30 eV on average, or 11% of their mean size (HSE06 by 0.31 eV and PBEsol by 0.29 eV), and by 1.1 at most, and had the right sign in 14 of the 14 of 0.2 eV or more. It missed 4 distances between lines of unlike elements by 0.34 eV on average, or 0.16% (HSE06 by 0.26 eV and PBEsol by 0.53 eV), and by 0.5 at most. That met our own marks. It had no case like this one, with such a species on this sort of substrate, so these values' errors may be larger. A transition metal's own line in a compound is less sure: r²SCAN missed 6 measured shifts of Ti, Cr, Fe and Co between gases by 0.45 eV on average, or 18% (HSE06 by 0.30 eV). The scale of Mo and Hf is set in a metallic crystal, and carries over to other materials less well. On such scales r²SCAN's binding energies of gases were off from measurements by -0.1 to +0.1 eV for Sn, -1.2 to -0.3 eV for Ti, -1.1 to -0.3 eV for Cr, +0.3 to +0.4 eV for Fe and +0.2 to +0.9 eV for Co (at most 0.3%), and no other element was tested. A distance between such a line and another element's has that error too, and shifts between like compounds should be surer. On the molecules by which we chose the PAW files, r²SCAN's shifts differed on average from those of all-electron PySCF, whose whole core relaxes, by 0.17 eV for Mo (3%; 4 molecules; 0.04 eV in the final-state part alone), 0.03 eV for F (3%; 8 molecules; 0.01 eV in the final-state part alone), 0.04 eV for Hf (2%; 3 molecules; 0.25 eV in the final-state part alone) and 0.03 eV for O (2%; 8 molecules; 0.05 eV in the final-state part alone). In tests on a few insulators and semiconductors, a line moved by 0.03 eV on average and 0.16 at most with the holes twice as far apart, at the same coverage (21 holes, in PBEsol); by 0.03 eV on average and 0.10 at most with a thicker slab (9 holes, in PBEsol); by 0.01 eV on average and 0.08 at most with a finer k-mesh (15 holes, in PBEsol); by 0.03 eV on average and 0.13 at most with a cutoff of 600 eV and exact projectors (9 holes, in r²SCAN). Between our thin slabs of one compound, the distance of the substrate's own lines from each other varies by up to about 0.4 eV (0.7 in SrTiO₃). No shift of a surface species from a free molecule was checked against measurements, and such a one also has the error of the face's vacuum level. The lines are for this coverage, and include the field of the species in the other cells. In three PBEsol tests outside metals, a quarter of the coverage moved a line by 0.14 to 0.37 eV, or 14 to 27% of the species' change to the vacuum level. A line also depends on its structure: bonds 0.02 Å shorter moved one molecule's Hf 4f by 0.22 eV.", "not_calculated": "The lines of 2 further sorts of atom in or beside the species.", "substrate": {"about": "Its own lines are of a hole on one atom near the clean slab's middle, which is only 5 Å under its outermost atoms, moved by their initial-state shifts to the mean of that element's atoms there.", "binding_energy_eV": {"Hf 4f7/2": {"r²SCAN": 22.11, "HSE06": 22.1, "PBEsol": 21.76}, "O 1s": {"r²SCAN": 536.05, "HSE06": 536.04, "PBEsol": 536.18}}, "standard_deviation_of_those_atoms'_levels_in_r²SCAN_eV": {"Hf": 0.02, "O": 0.19}, "electronic_permittivity_in_the_slab's_middle_in_r²SCAN": 4.2, "change_of_the_vacuum_level_from_the_clean_face's_in_r²SCAN_eV": 0.51}, "lines": [{"line": "Mo 3d5/2", "atom": "Mo1", "which_is": "Mo in F4Mo, bonded to 4 F, and to 2 O of the surface", "atoms_like_it_with_itself": 1, "bond_lengths_ang": {"F": [1.8, 1.86, 1.99, 2.17], "surface O": [1.77, 1.77]}, "height_over_the_clean_face's_outermost_heavy_atom_ang": 1.2, "rerun": "So r²SCAN and HSE06 were run again from r²SCAN's own ground state, which stops sooner, with less of that transfer, and those are the values here. Where a transfer is real, the first value may be the better one. PBEsol's correction for the images takes the new dipole too. At first r²SCAN gave 239.81 eV.", "doubt": "Its energy was slow to settle, probably as electrons drifted into a level that the hole pulls down. So every functional's value may include some or all of that transfer, and a measured line may be split, or lie higher. The functionals differ by over 1 eV, which is far more than usual.", "binding_energy_eV": {"r²SCAN": 240.06, "HSE06": 241.13, "PBEsol": 239.39}, "shifts": [{"from": "free MoF6's Mo bonded to 6 F", "eV": {"r²SCAN": -3.61, "HSE06": -3.7, "PBEsol": -3.52}, "initial-state_part_in_r²SCAN_eV": -1.34, "final-state_part_in_r²SCAN_eV": -2.27}], "in_r²SCAN": {"bader_charge_without_and_with_the_hole_e": [2.97, 2.66], "species'_gain_of_bader_electrons_with_the_hole": 0.88, "correction_for_the_hole's_images_already_included_eV": 3.02}}, {"line": "F 1s", "atom": "F2", "which_is": "F in F4Mo, bonded to Mo, and to 2 Hf of the surface", "atoms_like_it_with_itself": 1, "bond_lengths_ang": {"Mo": [2.17], "surface Hf": [2.24, 2.39]}, "height_over_the_clean_face's_outermost_heavy_atom_ang": -0.5, "binding_energy_eV": {"r²SCAN": 691.57, "HSE06": 691.55, "PBEsol": 691.48}, "shifts": [{"from": "free MoF6's F bonded to Mo", "eV": {"r²SCAN": -1.57, "HSE06": -1.66, "PBEsol": -1.62}, "initial-state_part_in_r²SCAN_eV": -0.55, "final-state_part_in_r²SCAN_eV": -1.02}], "in_r²SCAN": {"bader_charge_without_and_with_the_hole_e": [-0.77, -0.04], "species'_gain_of_bader_electrons_with_the_hole": 0.2, "correction_for_the_hole's_images_already_included_eV": 2.99}}, {"line": "F 1s", "atom": "F3", "which_is": "F, bonded to 2 Hf of the surface", "atoms_like_it_with_itself": 1, "bond_lengths_ang": {"surface Hf": [2.06, 2.2]}, "height_over_the_clean_face's_outermost_heavy_atom_ang": 0.3, "binding_energy_eV": {"r²SCAN": 690.24, "HSE06": 690.17, "PBEsol": 690.25}, "shifts": [{"from": "free MoF6's F bonded to Mo", "eV": {"r²SCAN": -2.9, "HSE06": -3.04, "PBEsol": -2.84}, "initial-state_part_in_r²SCAN_eV": -2.04, "final-state_part_in_r²SCAN_eV": -0.86}], "in_r²SCAN": {"bader_charge_without_and_with_the_hole_e": [-0.74, 0.0], "species'_gain_of_bader_electrons_with_the_hole": 0.22, "correction_for_the_hole's_images_already_included_eV": 2.99}}, {"line": "F 1s", "atom": "F4", "which_is": "F in F4Mo, bonded to Mo, and to Hf of the surface", "atoms_like_it_with_itself": 1, "bond_lengths_ang": {"Mo": [1.99], "surface Hf": [2.19]}, "height_over_the_clean_face's_outermost_heavy_atom_ang": 1.0, "binding_energy_eV": {"r²SCAN": 691.4, "HSE06": 691.42, "PBEsol": 691.36}, "shifts": [{"from": "free MoF6's F bonded to Mo", "eV": {"r²SCAN": -1.74, "HSE06": -1.79, "PBEsol": -1.74}, "initial-state_part_in_r²SCAN_eV": -0.65, "final-state_part_in_r²SCAN_eV": -1.09}], "in_r²SCAN": {"bader_charge_without_and_with_the_hole_e": [-0.67, 0.01], "species'_gain_of_bader_electrons_with_the_hole": 0.32, "correction_for_the_hole's_images_already_included_eV": 3.13}}, {"line": "F 1s", "atom": "F5", "which_is": "F, bonded to Hf of the surface", "atoms_like_it_with_itself": 1, "bond_lengths_ang": {"surface Hf": [1.93]}, "height_over_the_clean_face's_outermost_heavy_atom_ang": 1.1, "binding_energy_eV": {"r²SCAN": 689.72, "HSE06": 689.68, "PBEsol": 689.75}, "shifts": [{"from": "free MoF6's F bonded to Mo", "eV": {"r²SCAN": -3.42, "HSE06": -3.53, "PBEsol": -3.35}, "initial-state_part_in_r²SCAN_eV": -2.58, "final-state_part_in_r²SCAN_eV": -0.84}], "in_r²SCAN": {"bader_charge_without_and_with_the_hole_e": [-0.71, 0.03], "species'_gain_of_bader_electrons_with_the_hole": 0.19, "correction_for_the_hole's_images_already_included_eV": 3.13}}, {"line": "F 1s", "atom": "F6", "which_is": "F in F4Mo, bonded to Mo", "atoms_like_it_with_itself": 1, "bond_lengths_ang": {"Mo": [1.86]}, "height_over_the_clean_face's_outermost_heavy_atom_ang": 2.0, "binding_energy_eV": {"r²SCAN": 690.7, "HSE06": 690.77, "PBEsol": 690.68}, "shifts": [{"from": "free MoF6's F bonded to Mo", "eV": {"r²SCAN": -2.44, "HSE06": -2.44, "PBEsol": -2.42}, "initial-state_part_in_r²SCAN_eV": -0.97, "final-state_part_in_r²SCAN_eV": -1.47}], "in_r²SCAN": {"bader_charge_without_and_with_the_hole_e": [-0.56, 0.05], "species'_gain_of_bader_electrons_with_the_hole": 0.43, "correction_for_the_hole's_images_already_included_eV": 3.25}}, {"line": "F 1s", "atom": "F7", "which_is": "F in F4Mo, bonded to Mo", "atoms_like_it_with_itself": 1, "bond_lengths_ang": {"Mo": [1.8]}, "height_over_the_clean_face's_outermost_heavy_atom_ang": 2.8, "doubt": "Its energy was slow to settle, probably as electrons drifted into a level that the hole pulls down. So every functional's value may include some or all of that transfer, and a measured line may be split, or lie higher. ", "binding_energy_eV": {"r²SCAN": 691.77, "HSE06": 691.85, "PBEsol": 691.71}, "shifts": [{"from": "free MoF6's F bonded to Mo", "eV": {"r²SCAN": -1.38, "HSE06": -1.37, "PBEsol": -1.39}, "initial-state_part_in_r²SCAN_eV": 0.12, "final-state_part_in_r²SCAN_eV": -1.5}], "in_r²SCAN": {"bader_charge_without_and_with_the_hole_e": [-0.52, 0.08], "species'_gain_of_bader_electrons_with_the_hole": 0.44, "correction_for_the_hole's_images_already_included_eV": 3.34}}, {"line": "Hf 4f7/2", "atom": "Hf8", "which_is": "surface Hf bonded to 4 O, and to 3 F of the species", "atoms_like_it_with_itself": 1, "bond_lengths_ang": {"O": [1.93, 2.03, 2.16, 2.21], "species F": [2.06, 2.19, 2.39]}, "height_over_the_clean_face's_outermost_heavy_atom_ang": -0.8, "binding_energy_eV": {"r²SCAN": 22.42, "HSE06": 22.42, "PBEsol": 22.06}, "shifts": [{"from": "the substrate's own line", "eV": {"r²SCAN": 0.3, "HSE06": 0.32, "PBEsol": 0.3}, "initial-state_part_in_r²SCAN_eV": 0.01, "final-state_part_in_r²SCAN_eV": 0.29}], "in_r²SCAN": {"bader_charge_without_and_with_the_hole_e": [2.67, 2.85], "correction_for_the_hole's_images_already_included_eV": 2.9}}, {"line": "O 1s", "atom": "O9", "which_is": "surface O bonded to 2 Hf, and to Mo of the species", "atoms_like_it_with_itself": 1, "bond_lengths_ang": {"Hf": [2.29, 2.38], "species Mo": [1.77]}, "height_over_the_clean_face's_outermost_heavy_atom_ang": 0.5, "doubt": "Its energy was slow to settle, probably as electrons drifted into a level that the hole pulls down. So every functional's value may include some or all of that transfer, and a measured line may be split, or lie higher. ", "binding_energy_eV": {"r²SCAN": 537.91, "HSE06": 538.05, "PBEsol": 537.92}, "shifts": [{"from": "the substrate's own line", "eV": {"r²SCAN": 1.86, "HSE06": 2.0, "PBEsol": 1.73}, "initial-state_part_in_r²SCAN_eV": 1.96, "final-state_part_in_r²SCAN_eV": -0.1}], "in_r²SCAN": {"bader_charge_without_and_with_the_hole_e": [-1.0, -0.66], "correction_for_the_hole's_images_already_included_eV": 3.1}}, {"line": "Hf 4f7/2", "atom": "Hf10", "which_is": "surface Hf bonded to 6 O, and to F of the species", "atoms_like_it_with_itself": 1, "bond_lengths_ang": {"O": [1.99, 2.03, 2.1, 2.16, 2.27, 2.33], "species F": [2.2]}, "height_over_the_clean_face's_outermost_heavy_atom_ang": -1.1, "binding_energy_eV": {"r²SCAN": 22.1, "HSE06": 22.07, "PBEsol": 21.75}, "shifts": [{"from": "the substrate's own line", "eV": {"r²SCAN": -0.02, "HSE06": -0.03, "PBEsol": 0.0}, "initial-state_part_in_r²SCAN_eV": -0.21, "final-state_part_in_r²SCAN_eV": 0.19}], "in_r²SCAN": {"bader_charge_without_and_with_the_hole_e": [2.66, 2.82], "correction_for_the_hole's_images_already_included_eV": 2.87}}, {"line": "Hf 4f7/2", "atom": "Hf11", "which_is": "surface Hf bonded to 6 O, and to F of the species", "atoms_like_it_with_itself": 1, "bond_lengths_ang": {"O": [1.99, 2.02, 2.1, 2.15, 2.23, 2.38], "species F": [2.24]}, "height_over_the_clean_face's_outermost_heavy_atom_ang": -1.2, "binding_energy_eV": {"r²SCAN": 22.53, "HSE06": 22.54, "PBEsol": 22.16}, "shifts": [{"from": "the substrate's own line", "eV": {"r²SCAN": 0.42, "HSE06": 0.44, "PBEsol": 0.4}, "initial-state_part_in_r²SCAN_eV": 0.25, "final-state_part_in_r²SCAN_eV": 0.17}], "in_r²SCAN": {"bader_charge_without_and_with_the_hole_e": [2.65, 2.81], "correction_for_the_hole's_images_already_included_eV": 2.87}}, {"line": "Hf 4f7/2", "atom": "Hf12", "which_is": "surface Hf bonded to 4 O, and to F of the species", "atoms_like_it_with_itself": 1, "bond_lengths_ang": {"O": [1.87, 2.0, 2.12, 2.29], "species F": [1.93]}, "height_over_the_clean_face's_outermost_heavy_atom_ang": -0.6, "binding_energy_eV": {"r²SCAN": 22.21, "HSE06": 22.23, "PBEsol": 21.87}, "shifts": [{"from": "the substrate's own line", "eV": {"r²SCAN": 0.1, "HSE06": 0.12, "PBEsol": 0.11}, "initial-state_part_in_r²SCAN_eV": -0.28, "final-state_part_in_r²SCAN_eV": 0.38}], "in_r²SCAN": {"bader_charge_without_and_with_the_hole_e": [2.6, 2.79], "correction_for_the_hole's_images_already_included_eV": 2.95}}], "agreement_of_the_functionals": {"shifts_whose_sign_they_agree_on": 11, "shifts_whose_sign_they_disagree_on": 0, "other_shifts_within_0.1_eV_of_zero_in_one_or_more": 1, "their_mean_span": "0.10 eV, or 6% of the shifts' mean size"}, "clean_face's_top_atoms'_binding_energies_in_r²SCAN_eV": ["O bonded to 2 Hf, 0.3 Å deep: 535.15", "Hf bonded to 5 O, 0.9 Å deep: 22.14", "Hf bonded to 6 O, 1.1 Å deep: 21.97", "O bonded to 3 Hf, 1.7 Å deep: 536.33", "O bonded to 4 Hf, 2.0 Å deep: 536.36", "O bonded to 4 Hf, 2.6 Å deep: 536.13"], "structure": {"about": "In Å, with z along the outward normal. The atoms with lines are numbered, and the rest of the species and the slab's nearest atoms follow.", "cell_ang": [[10.179, 0.0, 0.0], [0.0, 10.368, 0.0], [0.0, 0.0, 23.0]], "atoms": ["Mo1 0.00 0.00 0.00", "F2 -0.96 -0.88 -1.74", "F3 -3.46 -1.35 -0.96", "F4 -1.84 0.74 -0.18", "F5 2.81 0.86 -0.15", "F6 -1.01 -1.32 0.83", "F7 0.58 0.60 1.60", "Hf8 -2.99 0.36 -2.01", "O9 1.17 -1.13 -0.68", "Hf10 -4.68 -2.54 -2.34", "Hf11 0.37 -2.54 -2.42", "Hf12 2.83 -0.06 -1.85", "O 0.40 1.41 -0.99", "O 4.24 -1.24 -1.50", "O -4.21 1.62 -1.20", "O 1.28 -3.85 -1.24", "O 3.53 1.53 -2.85", "O -1.35 -3.53 -2.80", "O -1.62 1.59 -2.86", "O -3.87 -4.04 -1.25", "O 1.81 -1.27 -3.27", "O -6.36 -3.67 -2.89", "O 1.33 -3.85 -3.83", "O -3.35 -1.23 -3.43", "O -3.95 1.26 -3.79", "O -0.56 -1.62 -4.23", "O -3.69 -3.91 -3.86", "O -5.71 -1.59 -4.20", "O 1.09 1.38 -3.79", "Hf -2.55 -5.02 -2.23", "Hf 2.55 -4.99 -2.19", "Hf -5.21 2.86 -2.35", "Hf 2.88 -2.72 -4.68", "Hf -2.43 2.35 -4.69", "Hf -2.22 -2.69 -4.70", "Hf -4.57 -0.24 -5.08"]}, "run_times": ["the ground state of a slab in VASP, in PBEsol and then r²SCAN and then HSE06, with its answer to a field (103 atoms): 1,636 s on 16 vCPUs (Intel Xeon).", "a core hole of a slab in VASP, in PBEsol and then r²SCAN and then HSE06, 12 runs (103 atoms): 1,118 to 1,764 s each on 16 vCPUs (AMD EPYC, Intel Xeon).", "a core hole of a slab in VASP, in r²SCAN and then HSE06 (103 atoms): 1,907 s on 16 vCPUs (AMD EPYC)."]}